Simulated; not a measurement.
{"material": "amorphous Si₈₆B₇Zn₇ oxide", "nominal_atomic_percent": {"B": 2.42, "O": 65.46, "Si": 29.71, "Zn": 2.42}, "how_its_cells_were_made": "The learned potential PET-MAD-S 1.6 cooled 6 melts of about 100 atoms (starting temperature 4400 to 4500 K) at 120 K/ps, with its pressure corrected to DFT's, to 45% of their starting temperature, and then to 300 K in a few ps. VASP, in r²SCAN+rVV10 without spin, then relaxed each glass's atoms and volume at 0 K. Springs kept the hot anions from pairing. So fast a quench leaves more disorder than a real glass has, and the composition may really crystallise or unmix.", "cell": "Number 5 of 6. One cell's values scatter about the glass's.", "atoms_in_the_cell": {"B": 2, "O": 65, "Si": 30, "Zn": 2}, "structure": {"method": "A learned potential's quench, last relaxed in r²SCAN+rVV10 by our DFT code.", "cubic_cell_side_angstrom": 11.199, "positions_angstrom": {"B": [[3.26, 2.82, 2.59], [1.85, 0.89, 9.72]], "O": [[9.89, 10.45, 0.08], [8.01, 3.81, 9.24], [5.42, 4.42, 0.33], [5.86, 4.45, 3.59], [1.9, 0.86, 6.74], [7.52, 6.45, 3.16], [3.7, 10.49, 7.68], [7.42, 10.97, 3.16], [10.16, 8.08, 6.89], [9.74, 1.05, 3.1], [10.03, 5.49, 9.79], [9.63, 1.7, 10.27], [7.35, 2.45, 2.89], [6.06, 10.65, 0.96], [2.92, 1.49, 9.07], [6.74, 6.17, 8.09], [6.05, 8.58, 2.63], [7.41, 5.15, 5.57], [10.8, 9.16, 2.25], [0.69, 7.74, 4.44], [2.15, 0.06, 10.77], [4.3, 6.76, 1.37], [9.93, 7.79, 11.13], [0.73, 6.11, 0.15], [1.31, 6.92, 6.79], [2.99, 6.34, 4.94], [0.83, 5.05, 4.88], [4.08, 8.54, 5.95], [4.5, 1.56, 6.9], [2.76, 2.8, 1.35], [7.82, 7.59, 6.26], [3.2, 9.19, 1.03], [10.6, 6.63, 2.48], [5.04, 10.67, 9.82], [4.94, 10.82, 4.99], [6.74, 6.71, 0.65], [8.24, 1.07, 1.04], [5.92, 2.12, 4.94], [3.01, 9.0, 9.66], [10.42, 3.25, 8.34], [9.09, 1.53, 5.5], [1.97, 7.04, 2.22], [3.69, 8.7, 3.42], [7.61, 11.16, 10.07], [5.5, 6.71, 4.84], [2.36, 10.26, 4.91], [4.32, 6.33, 7.27], [9.49, 0.73, 7.88], [9.14, 5.39, 7.4], [4.62, 2.39, 2.68], [0.61, 1.06, 9.2], [0.85, 9.07, 0.01], [0.02, 0.09, 5.15], [6.92, 0.57, 6.73], [5.33, 8.45, 8.46], [4.86, 6.37, 9.95], [9.4, 8.33, 4.31], [0.34, 7.6, 9.05], [8.73, 10.12, 6.1], [0.1, 2.68, 4.31], [0.98, 9.59, 7.13], [0.84, 4.53, 2.34], [5.8, 1.8, 10.8], [2.59, 3.22, 3.73], [8.11, 8.82, 1.59]], "Si": [[10.4, 1.36, 4.54], [8.54, 0.45, 6.59], [0.76, 6.04, 1.77], [0.43, 8.08, 7.51], [3.82, 9.61, 4.77], [4.22, 6.95, 5.77], [10.37, 1.72, 8.84], [10.67, 7.99, 3.38], [10.57, 9.11, 0.63], [5.28, 6.04, 0.29], [1.28, 10.75, 6.01], [5.92, 2.85, 3.53], [6.13, 0.2, 10.72], [6.6, 5.7, 4.28], [2.31, 9.65, 10.98], [8.21, 1.11, 2.63], [1.41, 6.51, 5.24], [7.16, 7.51, 2.0], [4.3, 9.6, 8.89], [3.33, 7.92, 2.04], [6.89, 9.87, 2.1], [10.87, 6.76, 10.28], [5.57, 0.88, 5.87], [5.31, 6.82, 8.46], [1.08, 3.86, 3.8], [8.9, 0.45, 10.93], [9.37, 4.47, 8.73], [7.79, 6.07, 6.86], [3.26, 0.85, 7.61], [9.03, 8.57, 5.87]], "Zn": [[4.33, 2.67, 0.41], [6.77, 3.5, 10.48]]}}, "density": {"method": "The volume that VASP's r²SCAN+rVV10 gave after the learned potential's quench.", "known_error": "It was 4% from the measured density (root mean square) in 45 oxide glasses and dense films.", "g_per_cm3": 2.41}, "thermal_conductivity": {"method": "Calculated by the harmonic theory of Allen and Feldman, in r²SCAN+rVV10 without spin, by our plane-wave PAW DFT code. That relaxed the cell's atoms again at its volume, to 0.003 eV/Å, and found its force constants by perturbation theory, at 500 eV and Γ. They were interpolated to 4×4×4 wavevectors, with the long-ranged forces of the Born charges. A mode's diffusivity sums its couplings to the others by the heat flux, and we gave that sum's delta function a Gaussian's standard deviation of 1.5 meV, which is four spacings of the lower half of the modes. The modes have Bose–Einstein statistics, and the structure is frozen at every temperature. Anharmonicity, the long free paths of sound waves, any electrons' heat and a film's interfaces are left out.", "known_error": "It usually reads low, and it failed its check on films. For about 55 bulk oxide glasses at room temperature, it gave a median 0.8 of the measured value, and 0.65 to 1.1 for eight in ten. About a quarter of those were measured as diffusivities, which we multiplied by our own heat capacities. For 19 oxide and nitride films the median was 0.8 too, but that range was 0.5 to 1.6, and it predicted the changes between one laboratory's films no better than assuming none. In–Zn and In–Ga–Zn oxides read 0.45 to 0.75, and no oxide of Hf or Zr could be checked. Other temperatures are nearly unchecked, and the cold values can be much lower still, as Si₃N₄'s was at 100 K.", "at_300_k_w_per_m_k": 0.972, "along_x_y_and_z_at_300_k_w_per_m_k": [0.974, 0.92, 1.02], "by_temperature_w_per_m_k": {"100 K": 0.476, "150 K": 0.669, "200 K": 0.803, "250 K": 0.899, "300 K": 0.972, "400 K": 1.07, "500 K": 1.13, "600 K": 1.17}}, "dielectric_response": {"method": "Perturbation theory in r²SCAN+rVV10 by our DFT code, on a shifted 2×2×2 mesh, with the ions' part from the harmonic modes at Γ. One soft mode can dominate that part in a cell.", "known_error": "These weren't themselves checked against measurements. In 356 oxide cells both constants were a median 2% above those of a method in VASP, whose static constant erred by about 25% against measured oxides. That one was 1.6 to 1.8 times too high for five of nine films with much La or Zr, and only 0.4 to 0.6 of the four highest measured constants, those of Nb₂O₅, SrTa₂O₆, LaLuO₃ and a bismuth borate.", "electronic_dielectric_constant": 2.24, "static_dielectric_constant": 4.29, "mean_born_charges_e": {"B": 2.1, "O": -1.62, "Si": 3.26, "Zn": 1.84}}, "run_times": ["r²SCAN+rVV10 relaxation, perturbation theory with a field and Allen–Feldman sums in our DFT code (99 atoms): 430 s on 16 vCPUs (AMD EPYC)."]}